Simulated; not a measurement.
{"material": "amorphous B₆₉N₃₁ at 2.935 g/cm³", "family": "covalent amorphous films", "design": {"base": "B", "second": "N", "second_percent": 31, "third": null, "third_percent": 0, "fourth": null, "fourth_percent": 0, "packing": 94}, "nominal_atomic_percent": {"B": 69.0, "N": 31.0}, "method": "One cell of this glass, which learned potentials quenched from the melt and DFT then relaxed. One cell's values scatter about the glass's. Springs hindered gas molecules from forming while it was hot, and where there is Si they also hinder any O from bonding to C or H. The density is an input. So fast a quench leaves far more dangling bonds than a real film has, and the composition may really crystallise or unmix. VASP then calculated the cells in r²SCAN+rVV10 at one k-point, without spin. A cell counts as relaxed if no force is over 0.15 eV/Å. A learned potential proposes how the ions follow a strain or a field, and directions in which it slides are pinned. That can leave one cell's modulus a fifth too high. The moduli are Voigt's averages, an upper bound. Neighbours are counted within 0.4 Å of the sum of their covalent radii but not across four-membered rings, and their means are over the atoms other than hydrogen. The mean bond length averages each kind of bond's median, and leaves out bonds to hydrogen. The formation energy is from the elements' crystals and molecules, whose runs had their own cutoff and k-meshes, with no correction. The electrons' responses are plain r²SCAN's. The spectrum is of independent electrons on a finer mesh, with the empty bands raised by HSE06's shift. The index is at 633 nm, from ε∞ in a finite field, with that spectrum's dispersion. A defect's absorption can pull a cell's index below √ε∞.", "check_against_measurements": {"summary": "Against measurements on deposited films, at their measured densities, this method's mean error, and its root-mean-square error in a change, were: Young's modulus 15% high and 31% (9 cases, and 4 with no value); index 31% high and 76% (10 cases, and 7 with no value); dielectric constant κ 4% low and 23% (13 cases, and 1 with no value). Over amorphous materials of all sorts, they were 1% high and 2% for 50 bond lengths, and 1% high and 13% for 53 coordination numbers. The index did no better than predicting no change. No formation energy or thermal conductivity was compared.", "properties": {"Young's modulus": {"bar": "missed, with an error in a change of 31%, against a bar of 22% and 143% for predicting no change", "least_change_taken_as_resolved": "37%"}, "dielectric constant κ": {"bar": "missed, with an error in a change of 23%, against a bar of 15% and 40% for predicting no change", "least_change_taken_as_resolved": "27%"}, "mean bond length": {"bar": "missed, with an error in a change of 2.7% among films, against a bar of 2% and 22% for predicting no change", "least_change_taken_as_resolved": "4%"}, "mean coordination number": {"bar": "missed, with an error in a change of 13% (15% among films), against a bar of 10% and 69% for predicting no change", "least_change_taken_as_resolved": "17%"}}, "failed": {"refractive index": "an error in a change of 76%, against a bar of 3.5% and 18% for predicting no change"}}, "atoms_in_the_cell": {"B": 69, "N": 31}, "density_g_per_cm3": 2.935, "youngs_modulus_gpa": 547.528, "mean_coordination": 4.62, "mean_bond_length_angstrom": 1.677, "formation_energy_ev_per_atom": -0.491, "pressure_gpa": -4.939, "bulk_modulus_gpa": 266.072, "shear_modulus_gpa": 236.609, "failures": [], "structure_from_the_learned_potential": {"cubic_cell_side_angstrom": 8.74, "positions_angstrom": {"B": [[3.904, 1.626, 5.884], [4.114, 6.274, 3.612], [0.02, 0.025, 7.188], [3.13, 4.26, 4.157], [5.867, 8.127, 4.524], [7.561, 2.32, 3.528], [2.014, 1.491, 0.644], [5.834, 4.313, 7.852], [4.431, 1.6, 4.095], [0.929, 2.841, 6.692], [2.106, 5.252, 6.271], [8.333, 4.765, 2.614], [3.913, 7.687, 6.722], [6.583, 6.807, 7.061], [3.984, 3.324, 6.287], [5.667, 1.051, 8.407], [3.859, 6.4, 7.882], [7.331, 1.1, 7.986], [5.067, 6.21, 6.733], [6.767, 2.098, 5.002], [8.277, 4.935, 6.964], [3.649, 3.013, 1.905], [4.538, 3.214, 3.48], [5.829, 4.353, 3.348], [8.092, 8.259, 3.774], [0.351, 4.029, 4.742], [2.74, 1.331, 4.59], [0.936, 2.569, 8.367], [5.142, 2.619, 5.193], [3.761, 0.428, 1.053], [6.041, 0.373, 2.315], [6.966, 3.472, 1.196], [0.25, 7.298, 6.129], [7.439, 5.747, 0.438], [3.281, 4.399, 8.458], [7.886, 1.441, 6.231], [6.479, 6.693, 2.434], [2.948, 2.7, 3.462], [1.253, 6.114, 8.517], [0.416, 3.842, 0.537], [2.927, 7.29, 1.02], [2.922, 0.317, 6.898], [2.205, 1.816, 6.151], [2.673, 7.738, 5.518], [7.981, 2.593, 7.476], [2.612, 8.604, 8.573], [4.569, 2.246, 8.506], [1.52, 0.787, 7.814], [8.049, 2.337, 0.444], [0.967, 7.879, 8.365], [4.731, 5.416, 5.254], [6.488, 3.616, 5.619], [0.345, 7.027, 1.81], [3.848, 8.052, 3.377], [1.302, 2.698, 2.768], [4.475, 7.05, 5.193], [6.867, 0.476, 5.386], [1.834, 8.647, 2.933], [5.593, 8.018, 6.239], [8.559, 0.918, 1.537], [2.153, 5.086, 1.979], [4.776, 5.327, 1.299], [1.234, 6.28, 4.055], [8.61, 0.142, 5.417], [7.355, 5.933, 4.753], [4.663, 0.543, 7.028], [7.818, 8.203, 8.524], [0.78, 1.661, 5.166], [5.716, 7.468, 0.913]], "N": [[7.852, 6.017, 1.854], [7.113, 3.652, 2.668], [6.187, 4.852, 4.78], [4.367, 3.57, 7.761], [4.34, 6.62, 0.607], [8.707, 5.159, 8.434], [6.162, 4.662, 0.51], [3.095, 8.28, 2.115], [2.502, 5.472, 7.758], [8.687, 5.238, 4.034], [7.822, 6.28, 6.244], [3.421, 4.392, 1.218], [2.572, 5.502, 3.422], [5.336, 0.23, 0.965], [0.052, 8.22, 0.895], [6.854, 7.054, 8.542], [0.772, 4.259, 6.144], [7.516, 0.774, 2.691], [0.356, 2.677, 4.051], [3.354, 4.53, 5.593], [7.057, 3.871, 7.021], [1.578, 6.627, 5.567], [0.712, 7.56, 3.182], [0.904, 4.072, 1.974], [5.078, 0.281, 3.502], [1.238, 1.303, 2.042], [1.698, 6.317, 1.223], [2.671, 8.617, 4.256], [6.942, 7.192, 3.868], [5.283, 5.634, 2.679], [3.529, 1.935, 0.871]]}}, "structure_relaxed_by_dft": {"cubic_cell_side_angstrom": 8.74, "positions_angstrom": {"B": [[3.829, 1.65, 5.911], [4.1, 6.288, 3.614], [0.013, 0.069, 7.181], [3.036, 4.208, 4.176], [5.897, 8.144, 4.545], [7.548, 2.298, 3.514], [2.058, 1.487, 0.647], [5.814, 4.436, 7.829], [4.408, 1.579, 4.113], [0.852, 2.808, 6.679], [2.119, 5.227, 6.273], [8.333, 4.754, 2.608], [3.848, 7.649, 6.724], [6.603, 6.81, 7.057], [4.044, 3.353, 6.294], [5.701, 1.084, 8.434], [3.85, 6.376, 7.846], [7.357, 1.117, 7.987], [5.111, 6.126, 6.802], [6.769, 2.115, 5.005], [8.285, 4.924, 6.966], [3.721, 3.024, 1.922], [4.517, 3.196, 3.462], [5.805, 4.34, 3.354], [8.12, 8.256, 3.784], [0.384, 4.014, 4.708], [2.718, 1.317, 4.59], [0.995, 2.542, 8.36], [5.141, 2.577, 5.239], [3.782, 0.457, 1.079], [6.051, 0.355, 2.322], [6.917, 3.445, 1.181], [0.253, 7.298, 6.136], [7.444, 5.744, 0.444], [3.283, 4.385, 8.468], [7.899, 1.499, 6.217], [6.49, 6.683, 2.469], [2.904, 2.723, 3.482], [1.265, 6.107, 8.501], [0.475, 3.814, 0.512], [2.953, 7.302, 0.999], [2.906, 0.336, 6.822], [2.136, 1.813, 6.151], [2.643, 7.749, 5.508], [7.9, 2.634, 7.496], [2.637, 8.642, 8.551], [4.612, 2.29, 8.553], [1.494, 0.83, 7.786], [8.019, 2.329, 0.458], [0.969, 7.827, 8.299], [4.75, 5.417, 5.274], [6.483, 3.618, 5.646], [0.364, 7.026, 1.788], [3.844, 8.045, 3.378], [1.317, 2.694, 2.778], [4.501, 7.051, 5.192], [6.795, 0.459, 5.472], [1.822, 8.649, 2.894], [5.589, 8.03, 6.278], [8.57, 0.948, 1.516], [2.177, 5.091, 1.972], [4.779, 5.34, 1.297], [1.246, 6.282, 4.039], [8.599, 0.137, 5.397], [7.363, 5.921, 4.753], [4.625, 0.55, 7.079], [7.806, 8.203, 8.517], [0.737, 1.638, 5.113], [5.69, 7.476, 0.885]], "N": [[7.856, 6.02, 1.854], [7.106, 3.659, 2.657], [6.176, 4.851, 4.786], [4.39, 3.586, 7.777], [4.335, 6.631, 0.594], [8.717, 5.127, 8.442], [6.163, 4.687, 0.514], [3.106, 8.281, 2.107], [2.497, 5.436, 7.757], [8.698, 5.239, 4.027], [7.835, 6.274, 6.246], [3.448, 4.41, 1.228], [2.603, 5.517, 3.427], [5.347, 0.225, 0.973], [0.069, 8.203, 0.85], [6.857, 7.057, 8.549], [0.77, 4.241, 6.128], [7.531, 0.752, 2.691], [0.316, 2.647, 4.018], [3.399, 4.542, 5.583], [7.045, 3.898, 7.032], [1.573, 6.625, 5.56], [0.721, 7.557, 3.158], [0.911, 4.069, 1.967], [5.07, 0.257, 3.512], [1.257, 1.282, 2.034], [1.715, 6.322, 1.21], [2.655, 8.611, 4.242], [6.957, 7.189, 3.882], [5.273, 5.648, 2.692], [3.562, 1.952, 0.897]]}}, "run_times": ["melt and quenches on learned NEPs in LAMMPS, and an anneal on PET-MAD-S 1.6, 6 runs (100 atoms): 5,361 to 5,892 s each on 4 vCPUs (AMD EPYC).", "r²SCAN+rVV10 relaxation in VASP, 6 runs (100 atoms): 225 to 1,253 s each on 16 vCPUs (AMD EPYC, Intel Xeon).", "r²SCAN response to a field in VASP, 4 runs (100 atoms): 330 to 543 s each on 16 vCPUs (Intel Xeon).", "r²SCAN+rVV10 force constants in VASP, 2 runs (100 atoms): 415 to 491 s each on 16 vCPUs (AMD EPYC, Intel Xeon).", "r²SCAN+rVV10 elastic constants in VASP, 4 runs (100 atoms): 403 to 1,048 s each on 16 vCPUs (Intel Xeon).", "HSE06 levels in VASP, 4 runs (100 atoms): 42 to 52 s each on 16 vCPUs (AMD EPYC, Intel Xeon).", "r²SCAN optical spectrum in VASP, 4 runs (100 atoms): 182 to 259 s each on 16 vCPUs (AMD EPYC).", "r²SCAN+rVV10 force constants in VASP, with no result, 2 runs: 308 to 407 s each on 16 vCPUs (AMD EPYC).", "r²SCAN+rVV10 elastic constants in VASP, with no result, 2 runs: 223 to 231 s each on 16 vCPUs (Intel Xeon)."]}